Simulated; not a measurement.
{"formula": "WFeCo2", "space_group": "P4/mmm", "property": "relaxed structure and formation energy", "method": {"name": "r²SCAN", "program": "dft", "known_error": "On magnetic metals in our tests, it missed measured formation enthalpies by 0.08 eV per atom and volumes by 2% on average. Its competing phases and elements may have used any of our builds. Put on one zero, their energies agreed within 0.13 meV per atom in nine of ten, but about one magnetic run in fifty ended in another state."}, "notes": ["A learned potential took the relaxation's first steps, and DFT finished it. No distortion of lower symmetry was looked for, except any that an order of spins or orbitals brings, so the crystal may be unstable against one.", "The values with spin–orbit coupling rest on a further run, with no atom moved and the spins started along c. All the others leave it out.", "The hull is built from a list of measured and predicted phases of these elements, in the same method. Most of those were relaxed by a learned potential and then loosely by DFT, which in a few left the potential's cell as it was.", "In our tests the cohesive energies of 22 transition metals missed by 0.4 eV per atom on average, and a compound carries its elements' errors in proportion.", "The states at the Fermi level are averaged over about 0.1 eV.", "The formation energy is relative to bcc W, ferromagnetic bcc Fe and ferromagnetic fcc Co (lower in r²SCAN than its usual form).", "Our list of phases has no other structure of this formula, so none was compared.", "r²SCAN puts the magnetic metals Cr, Fe and Co too low in energy beside many of their compounds, so one that has been made can seem unstable, most of all where that element is among its competing phases. In our tests, the formation energies of CoSb, Co₂P, Zr₂Co, HfCo₂, FeGe, FeSi and Cr₃Si lay about 0.1 to 0.2 eV per atom above measured ones, but those of Pt's alloys with Cr or Fe (CrPt₃, FePt, FePt₃ and Fe₃Pt) lay about as far below.", "r²SCAN can give a metal moments that are too large, or that the real one lacks, and can choose the wrong order."], "structure": {"cell": {"a": 3.624, "c": 3.535}, "sites": [["W", "1a", 0, 0, 0], ["Fe", "1c", 0.5, 0.5, 0], ["Co", "2e", 0, 0.5, 0.5]], "relaxed_in": "r²SCAN", "before_relaxation": {"source": "a calculated one from the Alexandria database", "space_group": "P4/mmm", "cell": {"a": 3.569, "c": 3.654}, "sites": [["W", "1a", 0, 0, 0], ["Fe", "1c", 0.5, 0.5, 0], ["Co", "2e", 0, 0.5, 0.5]]}}, "values": {"formation_energy_eV_per_atom": 0.186, "energy_above_hull_meV_per_atom": 296, "cohesive_energy_eV_per_atom": 5.34, "band_gap_eV": 0.0, "states_at_fermi_level_per_eV_per_atom": 0.31, "unenhanced_sommerfeld_coefficient_mJ_per_K2_per_mol_of_atoms": 0.73, "density_g_per_cm3": 12.79, "volume_Å3_per_atom": 11.61, "magnetic_order": "ferromagnetic", "kind_of_order_is_decided_in_this_method": true, "net_moment_μB_per_formula_unit": 1.96, "formation_energy_with_spin_orbit_eV_per_atom": 0.19, "band_gap_with_spin_orbit_eV": 0.0, "states_at_fermi_level_with_spin_orbit_per_eV_per_atom": 0.33, "dimensions_of_bonding": 3, "is_polar": false, "nearest_neighbours_Å": {"Fe–Co": 2.53, "W–Co": 2.53}, "neighbours": {"W": "8 Co at 2.53 Å and 4 Fe at 2.56 Å [cuboctahedron]", "Fe": "8 Co at 2.53 Å and 4 W at 2.56 Å [cuboctahedron]", "Co": "4 W at 2.53 Å, 4 Fe at 2.53 Å and 4 Co at 2.56 Å [cuboctahedron]"}, "shortest_distances_of_other_pairs_Å": {"W–W": 3.54, "Fe–Fe": 3.54}, "lowest_mixture_of_other_formulas": [{"formula": "Fe3Co4", "space_group": "I4/mmm", "share_of_atoms": 0.583, "formation_energy_eV_per_atom": -0.189, "structure_is_from": "Alexandria"}, {"formula": "W", "share_of_atoms": 0.25}, {"formula": "Co", "share_of_atoms": 0.167}], "energy_above_that_mixture_meV_per_atom": 296}, "run_times": {"relaxation_and_ground_state": ["The learned potential PET-OMat, first guess at the structure, which DFT may not use (4 atoms): 7 s on 4 vCPUs (AMD EPYC).", "r²SCAN single point, 3 runs (4 atoms, spin-polarised): from 14 s (200 k-points) to 2.2 min (864 k-points, light settings) on 4 vCPUs (Intel Xeon), summing to 2.7 min.", "r²SCAN relaxation (4 atoms, 810 k-points, spin-polarised, 5 steps): 35 s on 4 vCPUs (Intel Xeon).", "r²SCAN relaxation, 4 runs (spin-polarised): from 14 s (4 atoms, 4,212 k-points, 5 steps) to 27 s (8 atoms, 900 k-points, 5 steps) on 16 vCPUs (AMD EPYC), summing to 84 s.", "r²SCAN single point, 14 runs: from 6 s (4 atoms, 896 k-points, light settings) to 50 s (16 atoms, 256 k-points, spin-polarised, light settings) on 4 vCPUs (Intel Xeon), summing to 5.7 min.", "r²SCAN single point, 2 runs (spin-polarised): 14 s (8 atoms, 900 k-points) and 15 s (16 atoms, 484 k-points) on 16 vCPUs (AMD EPYC).", "r²SCAN single point with band energies (4 atoms, 4,212 k-points, bands at 398 k-points, spin-polarised): 9 s on 16 vCPUs (AMD EPYC).", "r²SCAN single point with density of states (4 atoms, 2,916 k-points, spin-polarised): 49 s on 4 vCPUs (Intel Xeon).", "r²SCAN+SOC single point with density of states (4 atoms, 2,916 k-points): 16 s on 16 vCPUs (AMD EPYC).", "Together these used 76 vCPU-minutes."]}}